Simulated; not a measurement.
{"formula": "SrAg2Ta2O7", "space_group": "Immm", "property": "orbital make-up of the electronic states", "method": {"name": "r²SCAN, with Löwdin's projections of the states", "program": "our DFT code", "known_error": "In our tests on 61 crystals, our DFT code and VASP agreed within 0.05 eV on a centre and 1 point on a share nine times in ten, but another choice of orbitals often changes a share by 10 to 60% of itself, and typically moves a centre by 0.1 eV, or by 0.3 for an early metal's d and 0.7 for a metal's p."}, "notes": ["Our DFT code projects the states on free atoms' orbitals, made orthogonal by Löwdin's method, and our own script averages over energy, so counts and shares are approximate.", "A shell's centre is the mean energy of the middle 80% of its filled states, over all its element's atoms, and its marks are the means around their 10% and 90% points. Its count includes its share of the bonds, so a formally empty shell has one too.", "What a shell has below the lowest energy that is counted, as in the 2s bands of N, O and F, is left out, so its count can be short.", "Energies are from the valence-band top, and states are counted down to −12 eV. A shell may have gaps between its marks, so its centre is a mean and needn't be a level. Weight in a distant band can pull a mark far out, and the centre too.", "The shares of the highest filled and the lowest empty state are means over any states that are degenerate with them. Those within 0.3 eV can differ, since a flatter band nearby can outweigh that state.", "The empty d shell of Sr is projected on for the shares, and not for the counts.", "The d shell of Sr is wide enough to take in part of the neighbours' states, so its weight in the filled states can be too high.", "These states are calculated without spin–orbit coupling, which would split Ta 5d.", "The remaining notes are on the crystal's structure and ground state.", "r²SCAN puts Cu's and Ag's filled d levels too high, so such a compound's gap is typically 0.8 to 1.5 eV too narrow, and can close."], "caution": "Some of these results are doubtful; see the notes after them.", "structure": {"cell": {"a": 3.959, "b": 3.968, "c": 21.188}, "sites": [["Ag", "4i", 0, 0, 0.2464], ["Sr", "2b", 0, 0.5, 0.5], ["Ta", "4j", 0.5, 0, 0.4023], ["O", "2d", 0.5, 0, 0.5], ["O", "4i", 0, 0, 0.0884], ["O", "4i", 0, 0, 0.4119], ["O", "4j", 0.5, 0, 0.3127]], "relaxed_in": "r²SCAN", "starting_structure": "a calculated one from the Alexandria database"}, "values": {"filled_shells": {"Ag 4d": {"electrons_per_atom": 9.9, "centre_eV": -1.96, "lower_mark_eV": -3.9, "upper_mark_eV": -0.4}, "Ta 5d": {"electrons_per_atom": 2.3, "centre_eV": -4.11, "lower_mark_eV": -5.5, "upper_mark_eV": -1.8}, "O 2p": {"electrons_per_atom": 5.0, "centre_eV": -2.73, "lower_mark_eV": -5.0, "upper_mark_eV": -0.6}}, "shares_within_0.3_eV_of_the_valence_band_top_percent": {"O 2p": 55, "Ag 4d": 40, "Ta 5d": 3, "the rest": 2}, "shares_within_0.3_eV_of_the_conduction_band_bottom_percent": {"O 2p": 18, "Ta 5d": 4, "Ag 4d": 1, "Sr 4d": 1, "the rest": 76}, "shares_of_the_highest_filled_state_percent": {"O 2p": 53, "Ag 4d": 44, "Ta 5d": 1, "the rest": 2}, "shares_of_the_lowest_empty_state_percent": {"O 2p": 14, "Ta 5d": 4, "Ag 4d": 2, "Sr 4d": 1, "the rest": 80}}, "ground_state": {"method": "r²SCAN", "program": "our DFT code", "energy_above_hull_meV_per_atom": 56, "magnetic_order": "none"}, "notes_on_the_results": {"notes": ["The rest of the states lies in shells that aren't named, such as most elements' outer s, or in no orbital, as between the atoms. At the conduction-band bottom it is so large that the named shells are a poor description. Most metals' empty p shells aren't projected on, so their neighbours' counts and shares take in part of that weight."]}, "run_times": {"this_property": ["Our DFT code, r²SCAN single point with density of states, 2 runs (12 atoms, 7×7×7 k-mesh, 14×14×14 k-mesh for the density of states): 30 s each on 16 vCPUs (AMD EPYC).", "Of these, the runs added for the analysis of the shells (methods run: r²SCAN) used 8.0 vCPU-minutes.", "Of these, the runs added for the analysis of the band edges (methods run: r²SCAN) used 8.0 vCPU-minutes.", "A calculation may also rest on runs that weren't added for it."]}}